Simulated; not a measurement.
{"formula": "SrMnAsO6", "space_group": "P312", "property": "magnetocrystalline anisotropy and orbital moments", "method": {"name": "r²SCAN with spin–orbit coupling, by second variation with a local stand-in for r²SCAN's exchange–correlation kernel in the spins' response", "program": "dft", "known_error": "On 20 ferromagnetic metals in our tests, given their measured structures and orders, it had the measured easy direction for 15 and the anisotropy constant within a factor of two for 10, but another order can reverse its sign."}, "notes": ["The finest k-mesh has 3,584 points, with 73 empty bands and a smearing of 0.1 eV.", "The remaining notes are on the crystal's structure and ground state.", "r²SCAN+U can choose the wrong magnetic order, or give one to a crystal that really has none."], "caution": "The crystal's structure or ground state is in some doubt; see the notes after the results.", "structure": {"cell": {"a": 4.905, "c": 5.447}, "sites": [["Sr", "1a", 0, 0, 0], ["Mn", "1d", "1/3", "2/3", 0.5], ["As", "1f", "2/3", "1/3", 0.5], ["O", "6l", 0.3871, 0.0075, 0.3082]], "relaxed_in": "r²SCAN+U (U = 1.7 eV on Mn)", "starting_structure": "a calculated one from the Alexandria database"}, "values": {"anisotropy_constant_MJ_per_m3": null}, "ground_state": {"method": "r²SCAN+U", "program": "dft", "energy_above_hull_meV_per_atom": 107, "magnetic_order": "ferromagnetic"}, "notes_on_the_results": {"notes": ["None of the figures below is given as a value, since it is an oxide or a halide that comes out as a metal, which is often false and then spoils the anisotropy.", "Spin–orbit coupling is added to the collinear state by second variation. In r²SCAN the spin moments within atomic spheres are Mn 2.17, O −0.08 μB. This calculation leaves out the U, so its moments and gap differ from the ground state's. The net spin moment gives μ₀M = 0.21 T.", "The easy axis comes out as c. Spins at right angles to it, along [1 −1 0], cost 0.070 meV per magnetic atom more, so K = 0.099 MJ/m³, to within about 0.010 from the k-points and their smearing.", "Orbital moments within atomic spheres, in second variation, with the spins along c and then along [1 −1 0], and positive where parallel to the atom's spin: Mn −0.017 and −0.016 μB.", "The remaining notes are on the crystal's structure and ground state.", "The Mn ions lie on a symmetry axis and, by a rough count from the net moment, may have their d level partly filled, and no run started from a Jahn–Teller distortion that alternates from ion to ion. So r²SCAN+U could have missed a gap that needs such a distortion, or an order of the orbitals or charges.", "The crystal comes out as a metal with its U, which suits insulators: a U favours moments, and an order of charges or orbitals that would open a gap can be missed."]}, "run_times": {"this_property": ["r²SCAN single point with force-theorem magnetic anisotropy, 2 runs (9 atoms, 448 k-points, spin-polarised): 39 s and 89 s (3,584-point k-mesh for the non-self-consistent bands) on 16 vCPUs (AMD EPYC).", "pymatgen, Ewald sums of magnetic dipoles: 1 s on 4 vCPUs (AMD EPYC).", "Together these used 34 vCPU-minutes."]}}